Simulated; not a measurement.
{"formula": "SnSbS2Cl", "space_group": "P2_1/m", "property": "relaxed structure and formation energy", "method": {"name": "r²SCAN+rVV10", "program": "dft", "known_error": "On crystals of molecules or chains in our tests, it missed measured formation enthalpies by 0.07 eV per atom and volumes by 3% on average. Its competing phases and elements may have used any of our builds. Put on one zero, their energies agreed within 0.13 meV per atom in nine of ten, but about one magnetic run in fifty ended in another state."}, "notes": ["The values with spin–orbit coupling rest on a further run, with no atom moved. All the others leave it out.", "The hull is built from a list of measured and predicted phases of these elements, in the same method. Most of those were relaxed by a learned potential and then loosely by DFT, which in a few left the potential's cell as it was.", "A label such as S1 counts that element's sites, in the structure's order.", "Our list of phases has no other structure of this formula, so none was compared.", "The gap in r²SCAN+rVV10 is typically 20 to 30% too narrow, by our tests."], "structure": {"cell": {"a": 5.72, "b": 5.486, "c": 9.175, "beta": 109.6}, "sites": [["Sn", "2e", 0.186, 0.25, 0.3846], ["Sb", "2e", 0.1926, 0.25, 0.9225], ["S", "2e", 0.9049, 0.25, 0.0769], ["S", "2e", 0.8808, 0.25, 0.6746], ["Cl", "2e", 0.5688, 0.25, 0.2949]], "relaxed_in": "r²SCAN+rVV10", "before_relaxation": {"source": "a calculated one from the Alexandria database", "space_group": "P2_1/m", "cell": {"a": 5.982, "b": 5.604, "c": 9.392, "beta": 107.73}, "sites": [["Sn", "2e", 0.1532, 0.25, 0.3628], ["Sb", "2e", 0.1866, 0.25, 0.9241], ["S", "2e", 0.8874, 0.25, 0.0648], ["S", "2e", 0.9214, 0.25, 0.6754], ["Cl", "2e", 0.5355, 0.25, 0.2915]]}}, "values": {"formation_energy_eV_per_atom": -0.572, "energy_above_hull_meV_per_atom": 57, "cohesive_energy_eV_per_atom": 3.32, "band_gap_eV": 1.24, "gap_is_direct": false, "least_direct_gap_eV": 1.35, "density_g_per_cm3": 4.16, "volume_Å3_per_atom": 27.12, "magnetic_order": "none", "formation_energy_with_spin_orbit_eV_per_atom": -0.563, "band_gap_with_spin_orbit_eV": 1.21, "least_direct_gap_with_spin_orbit_eV": 1.32, "dimensions_of_bonding": 1, "is_polar": false, "nearest_neighbours_Å": {"Sb–S": 2.37, "Sn–Cl": 2.58}, "neighbours": {"Sn": "1 Cl at 2.58 Å and 3 S (1 at 2.74 and 2 at 2.80 Å) [SnClS₃, all to one side, with angles of 79, 87, 91 and 157°]", "Sb": "4 S (1 at 2.37, 1 at 2.51 and 2 at 2.80 Å) [SbS₄, all to one side, with angles of 80, 85, 97 and 157°]", "S1": "3 Sb (1 at 2.51 and 2 at 2.80 Å) and 1 Sn at 2.74 Å", "S2": "1 Sb at 2.37 Å and 2 Sn at 2.80 Å", "Cl": "1 Sn at 2.58 Å"}, "lowest_mixture_of_other_formulas": [{"formula": "Sb2S3", "space_group": "Pnma", "share_of_atoms": 0.5, "formation_energy_eV_per_atom": -0.319, "structure_is_from": "the Materials Project"}, {"formula": "SnCl2", "space_group": "Pnma", "share_of_atoms": 0.3, "formation_energy_eV_per_atom": -1.218, "structure_is_from": "the Materials Project"}, {"formula": "SnS", "space_group": "Pnma", "share_of_atoms": 0.2, "formation_energy_eV_per_atom": -0.522, "structure_is_from": "the Materials Project"}], "energy_above_that_mixture_meV_per_atom": 57}, "notes_on_the_results": {"notes": ["DFT reaches this structure both by itself and after a learned potential has taken the relaxation's first steps. No distortion of lower symmetry was looked for, except any that an order of spins or orbitals brings, so the crystal may be unstable against one.", "Through its 3 S and 1 Cl, Sn shares edges with 2 Sb, and corners with 2 Sn (Sn–S–Sn 157°) and 1 Sb. Through its 4 S, Sb shares edges with 2 Sn and 2 Sb, and corners with 1 Sn and 2 Sb (Sb–S–Sb 157°).", "The strongest bonds, judged by their lengths, form chains, and the shortest contact between those is S–Cl at 3.21 Å.", "The formation energy is relative to grey Sn, rhombohedral Sb, orthorhombic S₈ and Cl₂ molecules.", "No moments survive from a start with parallel spins.", "The band gap is indirect, from a point near k = (0.44, 0.42, −0.36) to a point near k = (0.42, 0.35, −0.11). At their nearest, the two edges' k-points lie 0.19 Å⁻¹ apart. The least direct gap lies at a point near k = (0.46, 0.36, −0.26). Here k is in the reciprocal axes of the conventional cell."]}, "run_times": {"relaxation_and_ground_state": ["The learned potential PET-MAD, first guess at the structure, which DFT may not use (10 atoms): 12 s on 4 vCPUs (AMD EPYC).", "r²SCAN+rVV10 single point, 3 runs (10 atoms): from 8 s (24 k-points) to 15 s (36 k-points, spin-polarised) on 4 vCPUs (Intel Xeon), summing to 37 s.", "r²SCAN+rVV10 relaxation, 2 runs (10 atoms): 11 s (144 k-points, 5 steps) and 16 s (36 k-points, 10 steps) on 16 vCPUs (Intel Xeon).", "r²SCAN+rVV10 relaxation, 2 runs (10 atoms, 24 k-points): 15 s (5 steps) and 24 s (10 steps) on 4 vCPUs (Intel Xeon).", "r²SCAN+rVV10 single point with band energies, 3 runs (10 atoms, 36 k-points): from 8 s (bands at 52 k-points) to 14 s (bands at 75 k-points) on 16 vCPUs (Intel Xeon), summing to 33 s.", "r²SCAN+rVV10+SOC single point with band energies (10 atoms, 24 k-points, bands at 16 k-points): 8 s on 16 vCPUs (Intel Xeon).", "Together these used 24 vCPU-minutes."]}}